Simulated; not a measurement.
{"formula": "Sr3GaIrO7", "space_group": "Cm", "property": "Mössbauer parameters", "of": {"nucleus": "193Ir"}, "method": {"name": "r²SCAN", "program": "dft", "known_error": "These runs use the DFT code's usual PAW data, as the ground state did."}, "notes": ["The hyperfine field rests on the calculated magnetic order, leaves out its orbital and dipolar parts, which can be as large, and isn't given as a value. It has hardly been tested at this nucleus, and may be several times off.", "Spin–orbit coupling is left out, which can move the gradients at and beside Ir. In our tests it moved some heavy elements' by next to nothing, and Bi's in Bi₂Se₃ by over half.", "The gradients are those of the magnetic state, whose order, uneven filling of the orbitals or slight distortion can give a site a gradient or an asymmetry that the structure's symmetry forbids.", "The gradient at Ir depends on how its open d shell is filled, which spin–orbit coupling, left out here, can change. In our tests on four salts of Fe with nearly degenerate d orbitals, the splittings were mostly 1.6 to 3 times too large.", "The remaining notes are on the crystal's structure and ground state.", "Without a U, r²SCAN can turn an insulating oxide or halide with moments into a metal.", "The magnetic orders were compared without spin–orbit coupling, which is strong on Ir, and can change which is lowest.", "r²SCAN can give a metal moments that are too large, or that the real one lacks, and can choose the wrong order."], "caution": "The crystal's structure or ground state is in some doubt; see the notes after the results.", "structure": {"cell": {"a": 21.516, "b": 3.88, "c": 7.703, "beta": 100.3}, "sites": [["Sr", "2a", 0, 0, 0], ["Sr", "2a", 0.0004, 0, 0.5053], ["Sr", "2a", 0.1664, 0, 0.086], ["Sr", "2a", 0.1699, 0, 0.5874], ["Sr", "2a", 0.3715, 0, 0.6877], ["Sr", "2a", 0.3728, 0, 0.19], ["Ga", "2a", 0.5749, 0, 0.291], ["Ga", "2a", 0.5753, 0, 0.7894], ["Ir", "2a", 0.781, 0, 0.3923], ["Ir", "2a", 0.7812, 0, 0.8942], ["O", "2a", 0.0867, 0, 0.2975], ["O", "2a", 0.0871, 0, 0.7948], ["O", "2a", 0.2852, 0, 0.3947], ["O", "2a", 0.2856, 0, 0.8959], ["O", "2a", 0.484, 0, 0.2518], ["O", "2a", 0.4844, 0, 0.7381], ["O", "2a", 0.5831, 0, 0.0442], ["O", "2a", 0.5918, 0, 0.5486], ["O", "2a", 0.6915, 0, 0.3208], ["O", "2a", 0.6916, 0, 0.8764], ["O", "2a", 0.7659, 0, 0.6356], ["O", "2a", 0.7987, 0, 0.152], ["O", "2a", 0.8762, 0, 0.4604], ["O", "2a", 0.8768, 0, 0.9215]], "relaxed_in": "r²SCAN", "starting_structure": "a calculated one, made by putting other elements into a structure from the Materials Project or the Crystallography Open Database and relaxing it with the learned potential PET-OMat"}, "values": {"sites": {"Ir1": {"isomer_shift_mm_per_s": -0.41, "quadrupole_splitting_mm_per_s": -2.84, "Vzz_1e21_V_per_m2": -17.9, "asymmetry": 0.41, "Vzz_axis": "towards a neighbouring O", "contact_hyperfine_field_T": null}, "Ir2": {"isomer_shift_mm_per_s": -0.42, "quadrupole_splitting_mm_per_s": -2.73, "Vzz_1e21_V_per_m2": -17.1, "asymmetry": 0.44, "Vzz_axis": "along a (towards a neighbouring O)", "contact_hyperfine_field_T": null}}, "mean_isomer_shift_mm_per_s": -0.42}, "ground_state": {"method": "r²SCAN", "program": "dft", "energy_above_hull_meV_per_atom": 55, "magnetic_order": "ferromagnetic", "kind_of_order_is_decided_in_this_method": false}, "notes_on_the_results": {"notes": ["The parameters are for atoms at rest. Velocities are for the γ ray of 73 keV. The splitting has the sign of eQVzz, for the ground level's tabulated quadrupole moment Q of +751 mb (Stone, IAEA, INDC(NDS)-0833, 2021). A site's number counts its element's sites in the structure's order.", "At Ir1 the calculation gives a contact hyperfine field of −64.7 T, counted as positive along the crystal's net spin moment.", "At Ir2 the calculation gives a contact hyperfine field of −64.2 T, counted as positive along the crystal's net spin moment.", "By Löwdin's projections in the DFT code, Ir1's d orbitals hold 6.79 electrons, and dxy + dx²−y² − (dxz + dyz)/2 − dz² is −0.01, with z along the axis of Vzz; Ir2's d orbitals hold 6.79 electrons, and dxy + dx²−y² − (dxz + dyz)/2 − dz² is −0.02, with z along the axis of Vzz. These counts move charge from anions to cations, so they compare only between sites with like neighbours, and to about 0.03 electron. A positive imbalance makes Vzz more positive, but uneven p orbitals, which aren't counted, often outweigh it.", "The isomer shift is against Ir metal, from the density at the nucleus by a straight line that is fitted to the measured shifts of 7 sites. So few sites make the known error itself unsure, and five of them are complex ions, which we calculated in salts of our own choice.", "The remaining notes are on the crystal's structure and ground state.", "The crystal's relaxation began in space group I4mm with 12 atoms in the primitive cell, and didn't keep that symmetry.", "The magnetic order is undecided, since an order that lay near or below parallel spins in rougher runs has no final run on this structure.", "By the formula's charges, its Ir has four 5d electrons, and in an octahedron spin–orbit coupling usually leaves such an ion with no moment (J = 0). So the real crystal may well have no moments on Ir, and no order of them. In our tests K₂OsBr₆ and Ba₂YIrO₆ kept their moments even with the coupling, though both are really non-magnetic (Warzanowski et al., doi:10.1103/PhysRevB.108.125120, 2023; and Hammerath et al., arXiv:1707.06027, 2017)."]}, "run_times": {"this_property": ["r²SCAN single point with electric field gradients (48 atoms, 196 k-points, spin-polarised): 5.5 min on 16 vCPUs (Intel Xeon).", "r²SCAN single point with electric field gradients on a coarser k-mesh as a check (48 atoms, 90 k-points, spin-polarised): 8.8 min on 16 vCPUs (Intel Xeon).", "r²SCAN single point (48 atoms, 400 k-points, spin-polarised): 42 min on 32 vCPUs (AMD EPYC).", "Together these used 26 vCPU-hours."]}}